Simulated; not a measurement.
{"formula": "Ti5WGa4", "space_group": "P4/mmm", "property": "orbital make-up of the electronic states", "method": {"name": "r²SCAN, with Löwdin's projections of the states", "program": "our DFT code", "known_error": "In our tests on 61 crystals, our DFT code and VASP agreed within 0.05 eV on a centre and 1 point on a share nine times in ten, but another choice of orbitals often changes a share by 10 to 60% of itself, and typically moves a centre by 0.1 eV, or by 0.3 for an early metal's d and 0.7 for a metal's p."}, "notes": ["Our DFT code projects the states on free atoms' orbitals, made orthogonal by Löwdin's method, and our own script averages over energy, so counts and shares are approximate.", "A shell's centre is the mean energy of the middle 80% of its filled states, over all its element's atoms, and its marks are the means around their 10% and 90% points. Its count includes its share of the bonds, so a formally empty shell has one too.", "Energies are from the Fermi level, and states are counted down to −17 eV. A shell may have gaps between its marks, so its centre is a mean and needn't be a level. Weight in a distant band can pull a mark far out, and the centre too.", "Densities of states are of both spins, and are converged to about 5%, except beside narrow peaks and in dips. Those at the Fermi level are averaged over about 0.1 eV, so beside a steep edge they take in its tail.", "The rest of the states lies in shells that aren't named, such as most elements' outer s, or in no orbital, as between the atoms. Most metals' empty p shells aren't projected on, so their neighbours' counts and shares take in part of that weight.", "These states are calculated without spin–orbit coupling, which would split W 5d.", "The remaining notes are on the crystal's structure and ground state.", "r²SCAN can give a metal moments that are too large, or that the real one lacks, and can choose the wrong order."], "structure": {"cell": {"a": 3.303, "c": 14.402}, "sites": [["Ti", "1a", 0, 0, 0], ["Ti", "2g", 0, 0, 0.1954], ["Ti", "2g", 0, 0, 0.3984], ["W", "1d", 0.5, 0.5, 0.5], ["Ga", "2h", 0.5, 0.5, 0.0976], ["Ga", "2h", 0.5, 0.5, 0.2998]], "relaxed_in": "r²SCAN", "starting_structure": "a calculated one from the Alexandria database"}, "values": {"filled_shells": {"Ti 3d": {"electrons_per_atom": 2.9, "centre_eV": -1.67, "lower_mark_eV": -4.6, "upper_mark_eV": -0.4}, "W 5d": {"electrons_per_atom": 5.1, "centre_eV": -1.82, "lower_mark_eV": -3.6, "upper_mark_eV": -0.7}, "Ga 4s": {"electrons_per_atom": 1.1, "centre_eV": -7.11, "lower_mark_eV": -9.2, "upper_mark_eV": -3.8}, "Ga 4p": {"electrons_per_atom": 2.4, "centre_eV": -3.14, "lower_mark_eV": -7.1, "upper_mark_eV": -1.0}}, "states_at_the_fermi_level_per_eV_per_atom": 0.38, "mean_states_per_eV_per_atom_in_ranges_from_the_fermi_level": {"−1.5 to 0 eV": 0.84, "−0.3 to 0 eV": 0.48, "0 to 0.3 eV": 0.44, "0 to 1.5 eV": 0.88}, "shares_at_the_fermi_level_percent": {"Ti 3d": 72, "Ga 4p": 15, "W 5d": 10, "Ga 4s": 2, "the rest": 3}, "states_at_the_fermi_level_per_eV_per_atom_of_its_element": {"Ti 3d": 0.55, "W 5d": 0.37, "Ga 4s": 0.015, "Ga 4p": 0.14}}, "ground_state": {"method": "r²SCAN", "program": "our DFT code", "energy_above_hull_meV_per_atom": 74, "magnetic_order": "ferrimagnetic"}, "notes_on_the_results": {"notes": ["Within 1.5 eV of the Fermi level the density of states, per eV and atom and averaged over about 0.1 eV, is highest (1.26) at +1.35 eV. Within 1.5 eV of the Fermi level it is lowest (0.38) at the Fermi level."]}, "run_times": {"this_property": ["Our DFT code, r²SCAN single point with density of states (10 atoms, 363 k-points, 2,000-point k-mesh for the density of states, spin-polarised): 42 s on 16 vCPUs (Intel Xeon)."]}}